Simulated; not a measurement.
{"formula": "Fe2As3P", "space_group": "Pm", "property": "orbital make-up of the electronic states", "method": {"name": "r²SCAN, with Löwdin's projections of the states", "program": "our DFT code", "known_error": "In our tests on 61 crystals, our DFT code and VASP agreed within 0.05 eV on a centre and 1 point on a share nine times in ten, but another choice of orbitals often changes a share by 10 to 60% of itself, and typically moves a centre by 0.1 eV, or by 0.3 for an early metal's d and 0.7 for a metal's p."}, "notes": ["Our DFT code projects the states on free atoms' orbitals, made orthogonal by Löwdin's method, and our own script averages over energy, so counts and shares are approximate.", "A shell's centre is the mean energy of the middle 80% of its filled states, over all its element's atoms, and its marks are the means around their 10% and 90% points. Its count includes its share of the bonds, so a formally empty shell has one too.", "Energies are from the valence-band top, and states are counted down to −12 eV, or −17 for As 4s, As 4p and P 3p. A shell may have gaps between its marks, so its centre is a mean and needn't be a level. Weight in a distant band can pull a mark far out, and the centre too.", "The shares of the highest filled and the lowest empty state are means over any states that are degenerate with them. Those within 0.3 eV can differ, since a flatter band nearby can outweigh that state.", "The rest of the states lies in shells that aren't named, such as most elements' outer s, or in no orbital, as between the atoms. Most metals' empty p shells aren't projected on, so their neighbours' counts and shares take in part of that weight.", "The remaining notes are on the crystal's structure and ground state.", "r²SCAN puts the magnetic metals Cr, Fe and Co too low in energy beside many of their compounds, so one that has been made can seem unstable, most of all where that element is among its competing phases."], "caution": "The crystal's structure or ground state is in some doubt; see the notes after the results.", "structure": {"cell": {"a": 5.172, "b": 2.836, "c": 5.887, "beta": 90.7}, "sites": [["Fe", "1a", 0, 0, 0], ["Fe", "1b", 0.4813, 0.5, 0.4846], ["As", "1a", 0.165, 0, 0.6317], ["As", "1a", 0.808, 0, 0.3565], ["As", "1b", 0.6578, 0.5, 0.8638], ["P", "1b", 0.3063, 0.5, 0.1313]], "relaxed_in": "r²SCAN", "starting_structure": "a calculated one from the Open Quantum Materials Database"}, "values": {"filled_shells": {"Fe 3d": {"electrons_per_atom": 7.0, "centre_eV": -1.49, "lower_mark_eV": -3.9, "upper_mark_eV": -0.3}, "As 4s": {"electrons_per_atom": 1.7, "centre_eV": -10.88, "lower_mark_eV": -13.6, "upper_mark_eV": -5.6}, "As 4p": {"electrons_per_atom": 3.4, "centre_eV": -3.57, "lower_mark_eV": -8.4, "upper_mark_eV": -0.9}, "P 3p": {"electrons_per_atom": 3.4, "centre_eV": -3.64, "lower_mark_eV": -7.8, "upper_mark_eV": -1.1}}, "shares_within_0.3_eV_of_the_valence_band_top_percent": {"Fe 3d": 75, "As 4p": 18, "P 3p": 3, "As 4s": 1, "the rest": 3}, "shares_within_0.3_eV_of_the_conduction_band_bottom_percent": {"Fe 3d": 80, "As 4p": 13, "P 3p": 4, "As 4s": 1, "the rest": 1}, "shares_of_the_highest_filled_state_percent": {"Fe 3d": 70, "As 4p": 25, "P 3p": 2, "the rest": 2}, "shares_of_the_lowest_empty_state_percent": {"Fe 3d": 81, "As 4p": 14, "P 3p": 4, "As 4s": 1, "the rest": 1}}, "ground_state": {"method": "r²SCAN", "program": "our DFT code", "energy_above_hull_meV_per_atom": 26, "magnetic_order": "none"}, "notes_on_the_results": {"notes": ["The remaining notes are on the crystal's structure and ground state.", "In r²SCAN, a gap as narrow as this crystal's is often half the real one, or less."]}, "run_times": {"this_property": ["Our DFT code, r²SCAN single point with density of states (6 atoms, 300 k-points, 2,200-point k-mesh for the density of states): 24 s on 16 vCPUs (AMD EPYC)."]}}